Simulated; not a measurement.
{"material": "amorphous Zr₃₅Ta₂₈Nb₂₇Ge₁₀ oxide", "family": "optical oxide films and glasses", "design": {"base": "Zr", "second": "Ge", "second_percent": 10, "third": "Ta", "third_percent": 28, "fourth": "Nb", "fourth_percent": 27}, "nominal_atomic_percent": {"Ge": 3.05, "Nb": 8.24, "O": 69.47, "Ta": 8.55, "Zr": 10.69}, "method": "One cell of this glass, which learned potentials quenched from the melt and DFT then relaxed. One cell's values scatter about the glass's. Springs kept the hot anions from pairing. So fast a quench leaves more disorder than a real glass has, and the composition may really crystallise or unmix. VASP then calculated the cells in r²SCAN+rVV10 at one k-point, without spin. A cell counts as relaxed if no force is over 0.15 eV/Å. A learned potential proposes how the ions follow a strain or a field, and directions in which it slides are pinned. That can leave one cell's modulus a fifth too high. The moduli are Voigt's averages, an upper bound. Neighbours are counted within 1.32 times the cation's usual distance to its three nearest anions, and their means are over the cations. The mean bond length averages each kind of bond's median. The formation energy is from the elements' crystals and molecules, whose runs had their own cutoff and k-meshes, with no correction. The electrons' responses are plain r²SCAN's. The spectrum is of independent electrons on a finer mesh, with the empty bands raised by HSE06's shift. Tauc's line is fitted where α is 30,000 to 200,000 per cm, and no gap is given where it ends well below the cells' lowest transitions. The index is at 633 nm, from ε∞ in a finite field, with that spectrum's dispersion.", "check_against_measurements": {"summary": "Against measurements on dense films and bulk glasses of oxides and oxynitrides, this method's mean error, and its root-mean-square error in a change, were: density 1% low and 5% (45 cases); Young's modulus 18% low and 21% (29 cases); index 1% high and 3% (34 cases); dielectric constant κ 3% low and 37% (76 cases); Tauc gap 13% low and 23% (31 cases, and 1 with no value). Over amorphous materials of all sorts, they were 1% high and 2% for 50 bond lengths, and 1% high and 13% for 53 coordination numbers. No formation energy or thermal conductivity was compared.", "properties": {"density": {"bar": "met", "least_change_taken_as_resolved": "12%"}, "Young's modulus": {"bar": "missed, with an error in a change of 21% (23% among films), against a bar of 11% and 64% for predicting no change", "least_change_taken_as_resolved": "26%"}, "refractive index": {"bar": "missed, with an error in a change of 4.1% among films, against a bar of 3.5% and 19% for predicting no change", "least_change_taken_as_resolved": "7%"}, "dielectric constant κ": {"bar": "missed, with an error in a change of 37% (45% among films), against a bar of 15% and 90% for predicting no change", "least_change_taken_as_resolved": "57%"}, "Tauc gap": {"bar": "missed, with an error in a change of 23%, against a bar of 9% and 39% for predicting no change", "least_change_taken_as_resolved": "26%"}, "mean bond length": {"bar": "missed, with an error in a change of 2.7% among films, against a bar of 2% and 22% for predicting no change", "least_change_taken_as_resolved": "4%"}, "mean coordination number": {"bar": "missed, with an error in a change of 13% (15% among films), against a bar of 10% and 69% for predicting no change", "least_change_taken_as_resolved": "17%"}}}, "known_limit": "In the comparison with measurements, five of nine films with much La or Zr had a calculated κ of 1.6 to 1.8 times the measured one, though two of LaLuO₃ had a third too little. So a rise in κ that comes from adding either may not be real.", "atoms_in_the_cell": {"Ge": 3, "Nb": 8, "O": 71, "Ta": 10, "Zr": 10}, "density_g_per_cm3": 5.794, "youngs_modulus_gpa": 101.528, "mean_coordination": 5.645, "mean_bond_length_angstrom": 2.011, "formation_energy_ev_per_atom": -3.046, "bulk_modulus_gpa": 87.267, "shear_modulus_gpa": 38.867, "failures": [], "structure_from_the_learned_potential": {"cubic_cell_side_angstrom": 11.18, "positions_angstrom": {"Ge": [[3.974, 5.339, 2.76], [3.538, 2.207, 5.795], [1.321, 5.97, 4.343]], "Nb": [[7.379, 6.593, 6.257], [7.186, 10.253, 0.747], [0.886, 9.06, 5.712], [7.215, 9.178, 4.105], [0.029, 2.916, 3.343], [7.671, 9.156, 7.954], [4.534, 5.587, 10.843], [5.489, 2.156, 2.508]], "O": [[6.864, 7.384, 4.527], [1.429, 1.6, 8.182], [10.099, 5.939, 9.577], [0.135, 7.949, 7.126], [8.396, 11.125, 1.832], [4.398, 0.77, 6.282], [7.678, 5.494, 1.271], [10.176, 0.685, 7.215], [9.401, 3.532, 2.938], [11.172, 4.075, 0.939], [8.133, 10.92, 4.655], [9.488, 9.792, 8.587], [6.06, 0.941, 3.724], [4.006, 5.912, 8.851], [1.286, 1.793, 0.074], [10.567, 0.817, 10.041], [6.577, 3.706, 3.195], [10.67, 3.421, 6.962], [5.775, 9.86, 5.535], [5.989, 6.705, 10.301], [5.398, 4.038, 10.678], [1.881, 2.007, 5.421], [7.622, 11.098, 7.462], [0.714, 9.486, 9.768], [1.529, 4.848, 8.419], [10.811, 3.485, 9.721], [9.831, 7.393, 0.682], [6.416, 7.553, 7.675], [6.33, 1.917, 0.898], [2.668, 9.007, 4.98], [4.551, 6.289, 1.422], [0.366, 4.504, 4.345], [7.583, 8.579, 0.268], [1.179, 7.797, 1.488], [8.255, 8.497, 6.313], [10.62, 1.476, 1.999], [8.478, 2.394, 8.678], [3.571, 7.852, 10.621], [0.468, 7.491, 4.151], [2.687, 4.457, 11.079], [6.619, 2.611, 6.009], [6.376, 9.506, 2.543], [4.171, 3.759, 1.96], [10.715, 1.615, 4.584], [5.908, 9.739, 8.845], [3.694, 8.163, 7.41], [9.558, 6.329, 3.104], [4.427, 2.91, 4.466], [1.67, 10.368, 6.807], [8.711, 2.61, 0.234], [3.844, 1.315, 1.888], [5.35, 10.593, 0.172], [3.676, 3.586, 6.942], [3.517, 1.51, 10.458], [8.491, 7.771, 9.105], [8.817, 5.763, 7.066], [2.375, 10.349, 0.194], [2.228, 6.017, 5.862], [5.886, 1.608, 9.111], [5.902, 5.356, 6.568], [3.436, 10.631, 8.759], [7.693, 5.063, 4.842], [1.065, 7.058, 10.038], [10.914, 10.106, 4.829], [4.774, 5.501, 4.252], [7.861, 0.073, 10.283], [2.3, 5.732, 2.931], [10.897, 9.8, 2.126], [8.977, 8.868, 3.338], [1.72, 2.765, 2.493], [7.831, 4.689, 9.72]], "Ta": [[4.809, 0.281, 9.794], [0.344, 1.834, 6.688], [8.304, 5.0, 2.958], [5.956, 4.122, 5.094], [2.838, 2.574, 0.94], [1.894, 8.567, 11.125], [10.535, 7.958, 2.327], [2.957, 5.243, 7.427], [10.517, 2.388, 0.25], [9.066, 0.538, 8.835]], "Zr": [[9.406, 4.311, 8.405], [7.055, 2.835, 10.291], [0.743, 5.054, 10.431], [10.639, 7.988, 8.955], [4.829, 8.021, 8.984], [8.17, 6.568, 10.773], [9.825, 11.041, 3.283], [1.59, 0.289, 9.788], [3.685, 9.892, 6.436], [6.602, 0.599, 5.724]]}}, "structure_relaxed_by_dft": {"cubic_cell_side_angstrom": 11.136, "positions_angstrom": {"Ge": [[3.88, 5.325, 2.67], [3.502, 2.238, 5.72], [1.288, 5.949, 4.292]], "Nb": [[7.213, 6.638, 6.242], [7.101, 10.392, 0.741], [0.922, 9.041, 5.587], [7.104, 9.225, 4.038], [0.079, 2.847, 3.469], [7.65, 9.034, 8.073], [4.519, 5.327, 10.868], [5.499, 2.057, 2.556]], "O": [[6.715, 7.457, 4.532], [1.524, 1.577, 8.167], [10.549, 5.82, 8.806], [0.177, 8.131, 7.073], [8.214, 0.118, 1.949], [4.317, 0.788, 6.281], [7.548, 5.427, 1.388], [10.24, 0.439, 7.252], [9.435, 3.55, 3.046], [0.088, 4.222, 0.75], [8.082, 10.89, 4.72], [9.352, 9.685, 8.851], [5.992, 0.831, 3.788], [4.25, 5.833, 9.008], [1.27, 1.808, 0.111], [10.537, 0.836, 10.049], [6.527, 3.584, 3.272], [10.621, 3.192, 6.897], [5.687, 9.84, 5.614], [5.95, 6.786, 10.481], [5.611, 3.946, 10.647], [1.83, 2.116, 5.328], [7.629, 10.979, 7.506], [0.744, 9.453, 9.72], [2.015, 5.012, 8.207], [10.804, 3.421, 9.582], [9.699, 7.242, 0.704], [6.418, 7.465, 7.839], [6.298, 1.758, 0.908], [2.775, 8.801, 5.075], [4.451, 6.325, 1.372], [0.348, 4.484, 4.413], [7.622, 8.784, 0.156], [1.098, 7.844, 1.641], [8.186, 8.448, 6.399], [10.614, 1.554, 2.03], [8.461, 2.345, 8.597], [3.449, 7.937, 10.657], [0.416, 7.467, 4.151], [2.772, 4.334, 10.912], [6.543, 2.623, 5.999], [6.262, 9.498, 2.467], [4.228, 3.778, 1.795], [10.661, 1.483, 4.626], [5.84, 9.677, 8.774], [3.687, 7.748, 7.43], [9.402, 6.33, 3.188], [4.347, 2.818, 4.282], [1.72, 10.524, 6.519], [8.709, 2.692, 0.368], [3.817, 1.27, 1.932], [5.255, 10.516, 0.097], [3.961, 3.784, 6.537], [3.475, 1.458, 10.411], [8.574, 7.509, 9.105], [8.598, 5.665, 6.94], [2.257, 10.392, 0.309], [2.317, 6.053, 5.701], [5.828, 1.58, 8.999], [5.561, 5.562, 6.526], [3.381, 10.448, 8.672], [7.411, 5.103, 4.86], [0.961, 7.036, 10.215], [10.941, 10.016, 4.587], [4.694, 5.481, 4.148], [7.791, 0.328, 10.297], [2.187, 5.638, 2.828], [10.583, 9.771, 1.889], [8.839, 8.849, 3.337], [1.729, 2.825, 2.494], [8.038, 4.697, 9.766]], "Ta": [[4.751, 0.252, 9.67], [0.42, 1.639, 6.667], [8.205, 4.931, 3.055], [5.703, 4.1, 5.137], [2.841, 2.518, 0.961], [1.795, 8.599, 0.073], [10.378, 7.921, 2.315], [3.402, 5.642, 7.197], [10.535, 2.548, 0.253], [9.085, 0.515, 8.811]], "Zr": [[9.384, 4.276, 8.226], [7.152, 2.678, 10.272], [0.906, 4.994, 10.023], [10.644, 7.905, 8.92], [4.794, 7.936, 9.166], [7.94, 6.554, 10.849], [9.745, 11.043, 3.218], [1.519, 0.294, 9.812], [3.715, 9.796, 6.489], [6.579, 0.604, 5.823]]}}, "run_times": ["melt and quench on the learned potential PET-MAD-S 1.6 (with VASP's single points, to correct its pressure), 6 runs (98 to 102 atoms): 5,431 to 7,520 s each on 4 vCPUs (AMD EPYC, Intel Xeon).", "r²SCAN+rVV10 relaxation in VASP, 6 runs (98 to 102 atoms): 598 to 2,929 s each on 16 vCPUs (AMD EPYC, Intel Xeon).", "r²SCAN response to a field in VASP, 4 runs (98 to 102 atoms): 1,475 to 2,967 s each on 16 vCPUs (AMD EPYC, Intel Xeon).", "r²SCAN+rVV10 force constants in VASP, 4 runs (98 to 102 atoms): 800 to 1,332 s each on 16 vCPUs (AMD EPYC, Intel Xeon).", "r²SCAN+rVV10 elastic constants in VASP, 6 runs (98 to 102 atoms): 1,543 to 3,133 s each on 16 vCPUs (AMD EPYC, Intel Xeon).", "HSE06 levels in VASP, 4 runs (98 to 102 atoms): 299 to 340 s each on 16 vCPUs (AMD EPYC, Intel Xeon).", "r²SCAN optical spectrum in VASP, 4 runs (98 to 102 atoms): 615 to 1,963 s each on 16 vCPUs (AMD EPYC, Intel Xeon).", "r²SCAN response to a field in VASP (again, by damped steps, as the Born charges had missed their sum rule) (102 atoms): 6,467 s on 16 vCPUs (AMD EPYC)."]}